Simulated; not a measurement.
{"formula": "Zn2Sn2As3P", "space_group": "C2", "property": "phonon spectrum", "method": {"name": "harmonic phonons by finite displacements in r²SCAN+rVV10", "program": "The DFT code for the forces and phonopy 4.13 for the dynamical matrices, with our own scripts for the force constants, their interpolation and the sums", "known_error": "In our tests of r²SCAN on insulators without moments, the highest optical frequency at Γ, without any longitudinal shift, was typically 1.3% from the measured one (91 crystals) and the entropy at 298 K 1.2% (62), with nine in ten within about 6 and 4%, but one soft polar mode was 30% too low. Those tests had phonopy's usual interpolation, and not this one, which hasn't been tested against measurement. It's least sure for the softest sound waves, which it can make too stiff or too soft, and so for the displacements, above all in layers, chains or molecules."}, "notes": ["The force constants are from frozen waves at 6 distinct wavevectors, on a superlattice that is at least 11 Å across.", "The LO–TO splitting is from Born charges and ε∞ found by perturbation theory with r²SCAN.", "The optical frequencies at Γ are without the shift of the longitudinal modes.", "The sums over the modes are given whether or not the crystal survives to each temperature, and leave out anharmonicity and thermal expansion.", "An instability between the calculated wavevectors could be missed, as could a weak one to a uniform strain.", "The Debye temperature is that of a Debye spectrum with the same mean frequency, and can lie far from the usual one, which rests on the sound waves.", "Wavevectors q are in the reciprocal axes of the conventional cell.", "The values leave out spin–orbit coupling."], "caution": "The crystal's structure or ground state is in some doubt; see the notes after the results.", "values": {"has_imaginary_modes": false, "highest_frequency_cm-1": 336, "optical_frequencies_at_gamma_cm-1": [68, 68, 86, 91, 94, 100, 168, 170, 196, 199, 200, 214, 227, 230, 232, 232, 235, 236, 322, 324, 327], "highest_longitudinal_frequency_at_gamma_cm-1": 336, "frequencies_at_zone_boundary_cm-1": {"q = (1/2, 1/2, 1/2)": [51, 52, 53, 55, 63, 68, 91, 92, 142, 146, 177, 178, 212, 214, 220, 222, 227, 232, 233, 234, 239, 322, 326, 329], "q = (1, 0, 0)": [57, 59, 60, 63, 66, 69, 72, 74, 117, 125, 188, 192, 215, 215, 224, 225, 228, 231, 232, 234, 245, 321, 323, 335], "q = (1, 0, 1/2)": [58, 68, 70, 74, 77, 79, 96, 101, 116, 135, 158, 168, 205, 206, 220, 224, 226, 233, 233, 237, 245, 324, 328, 332], "q = (1/2, 1/2, 0)": [59, 66, 70, 75, 77, 80, 96, 100, 117, 135, 160, 165, 205, 206, 220, 226, 227, 230, 235, 238, 242, 325, 328, 331], "q = (0, 0, 1/2)": [60, 64, 72, 74, 75, 81, 97, 99, 124, 130, 160, 163, 206, 207, 222, 223, 227, 230, 236, 240, 241, 327, 327, 330]}, "dispersion_cm-1": {"(ζ, 0, 0)": {"ζ = 0": [0, 0, 0, 68, 68, 87, 91, 94, 100, 168, 170, 196, 199, 200, 214, 227, 231, 232, 235, 236, 243, 323, 324, 335], "ζ = 1/4*": [19, 19, 32, 68, 68, 85, 88, 90, 95, 172, 174, 187, 201, 201, 219, 226, 231, 232, 235, 235, 243, 323, 324, 335], "ζ = 1/2*": [36, 37, 62, 67, 68, 79, 81, 82, 86, 168, 180, 182, 206, 206, 225, 226, 230, 232, 233, 234, 244, 322, 324, 335], "ζ = 3/4*": [50, 51, 64, 65, 70, 73, 74, 77, 94, 146, 186, 189, 212, 212, 225, 227, 230, 230, 232, 234, 245, 321, 323, 335], "ζ = 1": [57, 59, 60, 63, 66, 69, 72, 74, 117, 125, 188, 192, 215, 215, 224, 225, 228, 231, 232, 234, 245, 321, 323, 335]}, "(0, ζ, 0)": {"ζ = 0": [0, 0, 0, 68, 68, 86, 91, 94, 100, 168, 171, 196, 199, 200, 214, 228, 230, 232, 233, 236, 245, 322, 327, 332], "ζ = 1/4*": [37, 39, 59, 73, 75, 79, 85, 98, 100, 162, 164, 186, 205, 205, 206, 228, 228, 233, 234, 238, 244, 323, 327, 331], "ζ = 1/2*": [60, 62, 66, 67, 83, 89, 93, 98, 116, 146, 147, 173, 199, 215, 216, 227, 227, 230, 235, 239, 241, 325, 329, 330], "ζ = 3/4*": [61, 64, 65, 70, 73, 73, 80, 83, 123, 130, 167, 182, 206, 221, 223, 227, 229, 229, 235, 236, 240, 323, 326, 332], "ζ = 1": [57, 59, 60, 63, 66, 69, 72, 74, 117, 125, 188, 192, 215, 215, 224, 225, 228, 231, 232, 234, 245, 321, 323, 335]}, "(0, 0, ζ)": {"ζ = 0": [0, 0, 0, 68, 68, 87, 91, 94, 100, 169, 170, 196, 200, 200, 214, 227, 230, 232, 234, 235, 245, 324, 327, 331], "ζ = 1/8*": [19, 23, 35, 70, 72, 83, 87, 94, 100, 168, 169, 190, 201, 202, 213, 227, 229, 233, 234, 235, 244, 325, 327, 331], "ζ = 1/4*": [37, 44, 64, 74, 76, 79, 85, 92, 101, 161, 167, 177, 204, 209, 211, 227, 228, 232, 236, 236, 243, 325, 327, 330], "ζ = 3/8*": [51, 60, 70, 72, 80, 83, 92, 101, 103, 148, 163, 166, 205, 209, 217, 226, 228, 230, 236, 238, 242, 326, 327, 330], "ζ = 1/2": [60, 64, 72, 74, 75, 81, 97, 99, 124, 130, 160, 163, 206, 207, 222, 223, 227, 230, 236, 240, 241, 327, 327, 330]}}, "density_of_states": {"bin_width_cm-1": 20, "percent_of_modes": [0, 1, 7, 16, 10, 2, 2, 4, 8, 1, 11, 24, 3, 0, 0, 0, 12]}, "mean_frequency_cm-1": 174, "mean_frequency_by_element_cm-1": {"Zn": 149, "Sn": 138, "As": 177, "P": 292}, "debye_temperature_of_the_mean_frequency_K": 335, "widest_gap_cm-1": 75, "branch_groups": [{"branches": 21, "range_cm-1": [0, 246], "kinetic_energy_percent": {"As": 43, "Sn": 28, "Zn": 27}}, {"branches": 3, "range_cm-1": [321, 336], "kinetic_energy_percent": {"P": 84}}], "zero_point_energy_meV_per_atom": 32.5, "vibrational_free_energy_meV_per_atom": {"50 K": 32, "100 K": 27, "200 K": 8, "298 K": -23, "600 K": -159, "1000 K": -398}, "vibrational_entropy_J_per_K_mol_atoms": {"50 K": 4.4, "100 K": 12.2, "200 K": 25.2, "298 K": 34.1, "600 K": 50.9, "1000 K": 63.5}, "isochoric_heat_capacity_J_per_K_mol_atoms": {"50 K": 7.6, "100 K": 15.2, "200 K": 21.4, "298 K": 23.2, "600 K": 24.5, "1000 K": 24.8}, "isochoric_specific_heat_at_298_K_J_per_g_K": 0.298, "mean_on_site_force_constant_N_per_m": {"Zn": 105, "Sn": 176, "As": 160, "P": 168}, "rms_displacement_along_one_axis_at_298_K_Å": {"Zn": 0.108, "Sn": 0.094, "As": 0.093, "P": 0.092}, "rms_displacement_along_one_axis_at_0_K_Å": {"Zn": 0.048, "Sn": 0.038, "As": 0.042, "P": 0.049}, "rms_displacement_by_axis_at_298_K_Å": {"Zn": {"a": 0.108, "b": 0.108, "c": 0.109}, "Sn": {"a": 0.092, "b": 0.094, "c": 0.095}, "As": {"a": 0.093, "b": 0.093, "c": 0.093}, "P": {"a": 0.091, "b": 0.092, "c": 0.093}}}, "structure": {"cell": {"a": 12.968, "b": 5.792, "c": 5.775, "beta": 116.44}, "sites": [["Zn", "4c", 0.1206, 0, 0.8604], ["Sn", "4c", 0.1244, 0.4877, 0.3776], ["As", "2a", 0, 0.7662, 0], ["As", "4c", 0.2499, 0.7416, 0.7769], ["P", "2b", 0, 0.2252, 0.5]], "relaxed_in": "r²SCAN+rVV10", "starting_structure": "a calculated one from the Open Quantum Materials Database"}, "ground_state": {"method": "r²SCAN+rVV10", "program": "dft", "energy_above_hull_meV_per_atom": 2, "magnetic_order": "none"}, "notes_on_the_results": {"notes": ["For the interpolation, each force constant, apart from the dipoles' part, which is summed by Ewald's method, is shared among its pair's periodic images, with weights that fall as the seventh power of their distance, and the shares are then adjusted to meet Born and Huang's conditions of rotational invariance and zero stress. That leaves the modes at the superlattice's own wavevectors as they were calculated.", "The zone's boundary is listed only where a wave doubles the cell. The softest mode there has 44% of its kinetic energy on Sn, 38% on As and 16% on Zn.", "The dispersion's lines are in the reciprocal axes of the conventional cell, and run from Γ up to the wave that doubles the primitive cell. A point with * is interpolated, which is least sure for the lowest branches, and can make a real mode imaginary, or an imaginary one real. At ζ = 0 the longitudinal modes have their shift for that direction.", "The remaining notes are on the crystal's structure and ground state.", "At its size, the gap in r²SCAN+rVV10 is typically 20 to 40% too narrow, by our tests, and can be under half the real one."]}, "run_times": {"this_property": ["r²SCAN+rVV10 single point, 114 runs: from 13 s (8 atoms, 256 k-points) to 41 s (16 atoms, 128 k-points) on 16 vCPUs (AMD EPYC), summing to 52 min.", "r²SCAN DFPT permittivity and Born charges with their ground state (8 atoms, 200 k-points, further k-points of its own for the field's response): 3.3 min on 16 vCPUs (AMD EPYC).", "phonopy, phonon spectrum and thermal properties from given force constants (8 atoms): 3 s on 4 vCPUs (AMD EPYC).", "phonopy, phonon spectrum and thermal properties from given force constants (8 atoms): 15 s on 1 vCPU (Intel Xeon).", "phonopy, phonon density of states from given force constants (8 atoms): 6 s on 1 vCPU (Intel Xeon).", "phonopy, phonon dispersion from given force constants (8 atoms): 1 s on 1 vCPU (Intel Xeon).", "Together these used 15 vCPU-hours."]}}